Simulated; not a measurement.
{"material": "amorphous SiO₂/largely crystalline HfO₂ with an oxide layer of 50% La and 50% Mo", "family": "dipole layers between amorphous silica and largely crystalline hafnia", "design": {"dopant": "La", "codopant": "Mo", "share": 50}, "added_cations_1e14_per_cm2": {"La": 3.63, "Mo": 3.63}, "method": "Learned potentials made this structure. NEP89 quenched the two films, and PET-MAD relaxed them, and then, with every mass set to 25 u, melted the middle of the stack at 5000 K, held it at 3200 K for 4.5 ps, cooled it to 1400 K in 9 ps and then to 100 K, and relaxed it. r²SCAN at 500 eV (PAW, Γ point, dipole correction) then relaxed it for up to 12 steps, towards 0.12 eV/Å. Atoms tagged 0 stayed where the potentials put them, and those tagged 2 moved as one body. The undoped stacks' and crystalline oxides' values were calculated beforehand in the DFT code, with the same PAW files. A threshold shift is the vacuum step of a blank, which is the same stack with a layer of HfO₂, less this stack's.", "check_against_measurements": "This method missed its check: for six elements, differences between mean shifts were 0.32 V off, where 0.25 was allowed and predicting no change gives 0.44. That supports a large change's direction, and not its size. The other quantities are unchecked. No measured shift was compared for Mo.", "limits": "There is no silicon channel, gate metal or fixed charge, and the layer was put at the interface by hand. The potentials have no explicit long-range electrostatics. PET-MAD's energies favour large dipoles more than r²SCAN's do, so it probably exaggerates differences between layers. The slab's free faces can set its gap. The melt's height is fixed by an assumed volume for each oxide, which the added thickness mostly repeats.", "note": "This is one small glass. Its step scatters from glass to glass by 0.6 to 1.2 V, depending on the layer, so only the mean of many is a prediction. A state's shares are as the DFT code divides it among the atoms, and another division would give other shares.", "zero_of_the_shifts": "The blank only adds HfO₂ to HfO₂, which should shift nothing, yet its vacuum step lies 0.26 ± 0.05 V from that of the stack with no layer, for an unknown cause. So the zero of these shifts is unsure by about that much, and those from the blank were mostly more negative than the measured ones.", "threshold_shift_of_all_cells_V": {"mean": -0.446, "standard_error": 0.066, "cells": 127, "mean_from_the_stack_with_no_layer": -0.179}, "r2SCAN": {"vacuum_step_hafnia_less_silica_eV": -0.422, "slab_gap_eV": 1.867, "highest_filled_state_shares": {"O": 0.94, "Si": 0.0, "Hf": 0.05, "La": 0.0, "Mo": 0.0}, "lowest_empty_state_shares": {"O": 0.38, "Si": 0.01, "Hf": 0.02, "La": 0.01, "Mo": 0.58}, "threshold_shift_V": -1.474, "largest_force_left_eV_per_angstrom": 0.897, "dopants": {"La": {"effective_coordination_number": 5.24, "oxygen_bond_angstrom": 2.405, "share_of_its_oxygens_on_Si": 0.32, "share_of_its_oxygens_on_Hf": 0.5}, "Mo": {"effective_coordination_number": 4.2, "oxygen_bond_angstrom": 1.791, "share_of_its_oxygens_on_Si": 0.24, "share_of_its_oxygens_on_Hf": 0.24}}, "Si_O_Si_bridges": 41, "oxygens_on_one_Si": 14, "O_O_bonds": 0}, "structure_from_the_learned_potentials": {"cell_angstrom": [10.5, 10.5, 30.0], "elements": "O O O O Si Si O Si Si Si Si O O Si O O O O Si O O O Si O O O Si Si O Si Si Si Si O O O O Si O O O Si O Si O O O O Si O O O O O O Si Si O Si O O O O O Si O O O O Si O O Hf O O O O O O O O O O O O O O Hf O Hf O Hf O O Hf O O O O O Hf Hf O Hf O O O O O Hf O Hf Hf Hf O Hf O Hf O Hf O O O O O O Hf Hf Hf O Hf O O O Hf Hf Hf O O O O Hf Hf O O O La O La Mo O O Mo O O La O O Mo O Mo O O O O O O O La O", "tags": "11100110101111110100100100100100010101110111101110000011010011101010010111211112112221122211221212112121222222211222121212121112221211212112111211111111111111111111111111", "positions_angstrom": [[2.137, 2.675, 12.242], [8.285, 7.588, 15.86], [1.361, 3.498, 15.362], [1.158, 9.436, 7.226], [10.282, 9.322, 8.032], [7.997, 7.375, 11.675], [0.002, 9.326, 9.644], [3.871, 9.848, 6.54], [7.17, 1.622, 18.475], [7.702, 5.45, 6.492], [3.485, 0.372, 9.386], [1.407, 4.959, 11.132], [0.834, 6.883, 9.404], [7.703, 6.55, 14.762], [1.812, 8.246, 11.314], [8.203, 3.1, 12.74], [6.388, 6.367, 6.292], [10.41, 2.163, 11.164], [8.786, 3.986, 8.885], [4.925, 8.612, 6.37], [10.245, 4.518, 9.184], [4.45, 1.598, 8.862], [5.206, 7.167, 7.053], [9.662, 9.939, 13.491], [5.641, 7.363, 8.618], [8.546, 9.056, 5.452], [0.42, 7.984, 10.481], [4.771, 2.083, 7.348], [7.656, 3.997, 5.757], [1.052, 5.314, 9.619], [1.164, 9.407, 5.614], [3.706, 4.853, 7.948], [9.131, 0.048, 5.855], [4.817, 5.06, 9.238], [3.899, 6.18, 7.013], [8.194, 3.284, 10.222], [9.299, 10.493, 7.485], [8.817, 2.354, 11.411], [7.636, 8.945, 11.786], [4.231, 7.139, 10.842], [9.624, 7.906, 7.572], [0.796, 10.046, 13.733], [8.652, 5.17, 14.969], [8.193, 10.169, 12.702], [3.926, 9.876, 10.601], [0.422, 7.996, 5.206], [2.132, 1.113, 9.989], [9.589, 7.374, 11.229], [5.419, 6.458, 9.92], [3.931, 3.467, 7.117], [6.352, 2.299, 7.216], [4.395, 0.877, 6.305], [0.125, 0.099, 5.149], [2.744, 9.601, 5.355], [5.514, 1.976, 12.01], [1.385, 1.504, 11.394], [9.46, 7.758, 5.936], [6.172, 6.305, 15.074], [7.792, 2.586, 6.563], [8.871, 6.288, 5.716], [6.863, 6.575, 10.768], [8.29, 0.836, 11.584], [7.964, 6.822, 13.187], [8.246, 1.367, 5.573], [3.45, 8.504, 11.365], [8.867, 2.793, 7.774], [9.454, 1.954, 15.877], [2.251, 5.004, 8.647], [7.91, 5.144, 8.097], [1.681, 4.231, 12.541], [3.472, 9.816, 8.128], [1.254, 0.785, 14.756], [7.407, 7.205, 17.835], [7.105, 7.693, 19.763], [1.391, 9.478, 24.849], [4.401, 4.251, 15.906], [6.333, 0.902, 17.311], [9.316, 4.335, 19.6], [5.528, 3.012, 20.808], [6.634, 5.98, 24.851], [2.728, 9.359, 21.168], [0.677, 6.514, 15.309], [1.706, 7.728, 23.032], [9.449, 9.483, 24.799], [9.445, 5.987, 24.806], [8.401, 9.46, 21.251], [0.383, 6.467, 20.616], [5.486, 0.73, 24.42], [4.236, 4.237, 22.839], [8.078, 5.984, 23.329], [5.554, 9.571, 21.23], [1.972, 7.752, 20.173], [4.236, 0.73, 22.834], [6.961, 4.232, 23.036], [5.285, 7.707, 20.776], [6.96, 0.732, 23.035], [5.552, 5.519, 20.553], [4.192, 5.99, 24.797], [8.174, 5.905, 21.288], [1.466, 4.226, 19.87], [5.49, 4.232, 24.423], [5.025, 0.971, 20.905], [6.96, 7.732, 23.038], [3.835, 4.285, 20.62], [1.709, 0.73, 23.032], [9.488, 0.732, 22.845], [9.448, 2.482, 24.8], [6.634, 9.482, 24.851], [1.706, 4.234, 23.026], [2.824, 9.48, 23.315], [4.193, 9.483, 24.788], [8.854, 0.746, 20.552], [1.421, 8.449, 16.581], [0.243, 0.73, 24.426], [9.487, 4.234, 22.846], [5.485, 7.731, 24.424], [7.16, 10.407, 13.917], [0.244, 4.231, 24.427], [1.502, 7.067, 18.204], [0.241, 7.729, 24.43], [0.137, 1.747, 20.604], [1.39, 5.977, 24.85], [0.294, 9.01, 20.062], [1.39, 2.484, 24.843], [6.481, 8.852, 17.385], [3.086, 2.385, 21.181], [7.146, 4.231, 20.367], [2.826, 5.982, 23.318], [8.076, 9.482, 23.328], [4.193, 2.482, 24.788], [10.436, 3.657, 21.021], [6.634, 2.481, 24.847], [1.289, 1.754, 17.605], [4.179, 0.662, 19.146], [8.078, 2.481, 23.326], [9.156, 7.653, 20.597], [2.825, 2.483, 23.313], [3.696, 4.681, 18.554], [8.311, 2.64, 21.265], [9.488, 7.729, 22.845], [3.05, 6.17, 21.161], [0.29, 5.498, 18.73], [4.67, 9.759, 17.752], [4.235, 7.73, 22.836], [2.769, 4.989, 13.381], [1.502, 8.823, 14.465], [1.841, 0.524, 19.66], [5.616, 4.722, 12.755], [4.756, 0.269, 13.887], [6.315, 3.142, 13.016], [4.199, 8.062, 19.173], [10.347, 9.495, 16.718], [0.679, 1.979, 16.009], [8.726, 0.981, 18.49], [9.249, 6.92, 18.583], [4.236, 6.5, 13.909], [6.183, 5.67, 17.735], [3.985, 8.687, 12.873], [10.455, 4.981, 15.162], [4.406, 9.961, 15.803], [4.47, 5.419, 17.124], [6.842, 0.933, 19.953], [5.905, 2.5, 14.569], [10.376, 4.56, 16.928], [7.096, 3.219, 18.609], [2.554, 9.577, 17.703], [0.244, 4.395, 13.375], [3.615, 6.813, 16.365], [8.194, 10.159, 16.203], [1.381, 0.166, 12.329]]}, "structure_after_r2SCAN": {"cell_angstrom": [10.5, 10.5, 30.0], "elements": "O O O O Si Si O Si Si Si Si O O Si O O O O Si O O O Si O O O Si Si O Si Si Si Si O O O O Si O O O Si O Si O O O O Si O O O O O O Si Si O Si O O O O O Si O O O O Si O O Hf O O O O O O O O O O O O O O Hf O Hf O Hf O O Hf O O O O O Hf Hf O Hf O O O O O Hf O Hf Hf Hf O Hf O Hf O Hf O O O O O O Hf Hf Hf O Hf O O O Hf Hf Hf O O O O Hf Hf O O O La O La Mo O O Mo O O La O O Mo O Mo O O O O O O O La O", "tags": "11100110101111110100100100100100010101110111101110000011010011101010010111211112112221122211221212112121222222211222121212121112221211212112111211111111111111111111111111", "positions_angstrom": [[2.041, 2.62, 12.166], [8.386, 8.026, 15.774], [0.757, 3.403, 15.43], [1.158, 9.436, 7.226], [10.282, 9.322, 8.032], [7.83, 7.462, 11.587], [-0.056, 9.288, 9.645], [3.871, 9.848, 6.54], [6.283, 1.782, 18.316], [7.702, 5.45, 6.492], [3.45, 0.374, 9.382], [1.512, 4.945, 11.085], [0.666, 6.812, 9.415], [7.779, 6.933, 14.734], [1.708, 8.163, 11.279], [8.224, 2.98, 12.754], [6.388, 6.367, 6.292], [10.253, 2.072, 11.061], [8.786, 3.986, 8.885], [4.925, 8.612, 6.37], [10.282, 4.403, 9.182], [4.45, 1.598, 8.862], [5.206, 7.167, 7.053], [9.243, 10.15, 13.051], [5.641, 7.363, 8.618], [8.546, 9.056, 5.452], [0.295, 7.931, 10.493], [4.771, 2.083, 7.348], [7.656, 3.997, 5.757], [1.042, 5.275, 9.613], [1.164, 9.407, 5.614], [3.706, 4.853, 7.948], [9.131, 0.048, 5.855], [4.814, 5.036, 9.215], [3.899, 6.18, 7.013], [8.108, 3.439, 10.23], [9.299, 10.493, 7.485], [8.67, 2.356, 11.304], [7.463, 9.002, 11.284], [4.147, 7.126, 10.747], [9.624, 7.906, 7.572], [0.307, 10.244, 13.53], [8.697, 5.582, 14.567], [7.78, 10.25, 12.284], [3.793, 9.866, 10.651], [0.422, 7.996, 5.206], [2.074, 1.123, 9.913], [9.455, 7.369, 11.276], [5.369, 6.441, 9.896], [3.931, 3.467, 7.117], [6.352, 2.299, 7.216], [4.395, 0.877, 6.305], [0.125, 0.099, 5.149], [2.744, 9.601, 5.355], [5.306, 2.348, 12.116], [1.252, 1.489, 11.293], [9.46, 7.758, 5.936], [6.348, 6.685, 15.428], [7.792, 2.586, 6.563], [8.871, 6.288, 5.716], [6.773, 6.477, 10.784], [7.878, 0.96, 11.204], [7.581, 7.303, 13.175], [8.246, 1.367, 5.573], [3.329, 8.414, 11.352], [8.867, 2.793, 7.774], [8.695, 2.233, 15.676], [2.251, 5.004, 8.647], [7.91, 5.144, 8.097], [1.752, 4.221, 12.502], [3.472, 9.816, 8.128], [0.638, 1.07, 14.414], [6.748, 7.436, 17.494], [6.293, 7.986, 19.445], [0.467, 9.716, 24.625], [4.49, 4.232, 15.802], [5.429, 1.047, 17.179], [8.43, 4.618, 19.314], [4.665, 3.258, 20.6], [5.709, 6.218, 24.628], [1.861, 9.58, 20.952], [0.847, 6.49, 15.317], [0.781, 7.966, 22.808], [8.524, 9.721, 24.575], [8.521, 6.225, 24.583], [7.49, 9.71, 21.051], [-0.58, 6.706, 20.499], [4.562, 0.968, 24.196], [3.312, 4.476, 22.615], [7.154, 6.222, 23.106], [4.699, 9.81, 21.099], [0.965, 7.971, 20.132], [3.311, 0.968, 22.61], [6.037, 4.47, 22.812], [4.503, 7.991, 20.479], [6.036, 0.97, 22.812], [4.602, 5.788, 20.382], [3.267, 6.228, 24.573], [7.238, 6.154, 21.051], [0.588, 4.493, 19.689], [4.566, 4.47, 24.2], [4.168, 1.196, 20.7], [6.036, 7.97, 22.814], [2.929, 4.499, 20.438], [0.785, 0.968, 22.808], [8.564, 0.97, 22.622], [8.523, 2.72, 24.577], [5.71, 9.72, 24.628], [0.782, 4.472, 22.802], [1.899, 9.718, 23.092], [3.268, 9.721, 24.565], [8.025, 0.978, 20.366], [0.404, 8.738, 16.404], [-0.681, 0.968, 24.203], [8.563, 4.472, 22.623], [4.561, 7.969, 24.2], [6.668, 10.387, 13.437], [-0.68, 4.469, 24.204], [0.681, 7.404, 18.12], [-0.683, 7.967, 24.206], [-0.724, 2.022, 20.413], [0.466, 6.215, 24.626], [-0.625, 9.335, 19.873], [0.466, 2.722, 24.619], [5.837, 9.064, 16.972], [2.204, 2.579, 20.95], [6.217, 4.536, 20.05], [1.902, 6.22, 23.095], [7.152, 9.72, 23.104], [3.269, 2.721, 24.564], [9.481, 3.932, 20.79], [5.71, 2.72, 24.624], [0.356, 2.014, 17.61], [3.344, 0.81, 18.939], [7.154, 2.72, 23.102], [8.203, 7.908, 20.39], [1.901, 2.721, 23.09], [3.064, 4.462, 18.348], [7.434, 2.915, 21.006], [8.564, 7.967, 22.622], [2.102, 6.386, 20.933], [-0.536, 5.76, 18.54], [3.943, 9.988, 17.443], [3.311, 7.968, 22.612], [2.954, 4.866, 13.288], [0.732, 8.97, 14.405], [1.016, 0.794, 19.524], [5.916, 4.829, 13.312], [4.228, 0.403, 13.532], [6.386, 3.14, 13.22], [3.583, 8.413, 18.832], [9.759, 10.413, 16.373], [-0.159, 1.826, 15.971], [7.84, 1.199, 18.271], [8.498, 7.252, 18.38], [4.241, 6.439, 14.108], [5.794, 5.714, 18.009], [3.797, 8.557, 12.879], [10.406, 5.068, 15.055], [3.902, 10.159, 15.418], [4.24, 5.183, 17.202], [5.998, 1.131, 19.799], [6.079, 2.288, 14.694], [9.817, 4.878, 16.76], [6.113, 3.361, 18.35], [1.836, 9.762, 17.153], [0.342, 4.527, 13.276], [3.563, 6.619, 16.448], [7.29, 10.595, 15.866], [1.225, 0.121, 12.19]]}, "run_times": ["melt and quench of 2 cells with the learned potential PET-MAD, 64 runs (170 atoms): 2,538 to 6,444 s each on 4 vCPUs (AMD EPYC, Intel Xeon).", "r²SCAN relaxation, 128 runs (170 atoms): 143 to 1,009 s each on 16 vCPUs (AMD EPYC, Intel Xeon).", "HSE06 single point, 4 runs (170 atoms): 505 to 1,265 s each on 16 vCPUs (AMD EPYC, Intel Xeon)."]}